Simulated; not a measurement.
{"formula": "Li2CePuS4", "space_group": "P2/m", "property": "refractive index and optical absorption", "method": {"name": "r²SCAN by independent particles, moved to HSE06's gap, without excitons, local fields, phonons or spin–orbit coupling", "program": "dft", "known_error": "We have no test on magnets, and in our tests on 54 other crystals with direct gaps over 1.2 eV, it missed the refractive index measured below the gap by 3% on average."}, "notes": ["Spin–orbit coupling, which is left out, splits a partly filled f shell, and may change the gap and this spectrum markedly.", "The onsets share the error of HSE06's gap. We have no test on such magnets, and in our tests on four magnetic dioxides of actinides HSE06 missed the measured gap by 0.3 eV on average.", "Coordinates of k are in the reciprocal axes of the conventional cell.", "The remaining notes are on the crystal's structure and ground state.", "r²SCAN leaves the 4f electron of trivalent Ce at the Fermi level, which can make an insulator a metal. A partly filled 4f shell has several states in r²SCAN, and a calculation can end in one that is up to 0.1 eV per atom above the lowest.", "A partly filled 5f shell has several states in r²SCAN, and a calculation can end in one that is up to 0.1 eV per atom above the lowest, with another gap and another ranking of the magnetic orders.", "r²SCAN puts the filled 5f levels of plutonium too high and the empty ones too low, so the real gap may be much wider than r²SCAN's.", "The ground state's two gaps alone don't show whether spin–orbit coupling has inverted the bands.", "r²SCAN can choose the wrong magnetic order, or give one to a crystal that really has none."], "caution": "Some of these results are doubtful; see the notes after them.", "structure": {"cell": {"a": 6.593, "b": 4.067, "c": 7.03, "beta": 110.61}, "sites": [["Li", "1a", 0, 0, 0], ["Li", "1f", 0, 0.5, 0.5], ["Ce", "1e", 0.5, 0.5, 0], ["Pu", "1g", 0.5, 0, 0.5], ["S", "2m", 0.2443, 0, 0.7455], ["S", "2n", 0.2477, 0.5, 0.2539]], "relaxed_in": "r²SCAN", "starting_structure": "a calculated one from the Alexandria database"}, "values": {"refractive_index_at_long_wavelengths": 2.36, "electronic_permittivity": 5.58, "refractive_index_at_589_nm": 3.05, "refractive_index_at_589_nm_by_polarisation": {"perpendicular to the bc plane": 2.52, "along c": 2.99, "along b": 3.58}, "birefringence_at_long_wavelengths": 0.248, "birefringence_at_589_nm": 1.056, "abbe_number": null, "onset_of_direct_absorption_at_1_per_μm_eV": 2.02, "onset_above_band_gap_eV": 0.03, "onset_of_direct_absorption_at_10_per_μm_eV": 2.08, "direct_absorption_at_589_nm_per_μm": 14, "efficiency_of_an_ideal_solar_cell_0.5_μm_thick_by_direct_absorption_percent": 21.8}, "ground_state": {"method": "r²SCAN", "program": "dft", "energy_above_hull_meV_per_atom": 35, "magnetic_order": "ferromagnetic", "kind_of_order_is_decided_in_this_method": false}, "notes_on_the_results": {"notes": ["Every transition is moved up by 1.86 eV, which makes the least direct gap 2.02 eV, as in HSE06. The band gap in HSE06 is 1.99 eV, and without phonons nothing is absorbed between the two.", "The transition across r²SCAN's least direct gap, at a point near k = (0.12, 0.5, −0.42), is weak: its Kane energy 2|p|²/m is 0.01 eV, as a mean over polarisations. No transition at that point up to 3.0 eV higher has a mean Kane energy of 1 eV. But absorption is strong just above that gap, so the transition across the least direct gap doesn't describe the edge.", "The polarisations' onsets lie close together: their spread, from where one reaches 1 per μm to where all do, is 0.02 eV.", "Up to 9 eV, the mean ε₂, smoothed by 0.1 eV, has peaks of 2.8 at 2.2 eV, 2.4 at 3.1 eV, 2.0 at 4.1 eV and 6.1 at 5.9 eV.", "Light of 589 nm lies above the direct gap, so the index there is the real part of a complex one, which we haven't tested and which can change fast with the wavelength. The mean index doesn't rise from 656 nm to 486, where it is 2.66 and 2.39, so it has no Abbe number.", "Sunlight (AM1.5G) offers 14.8 mA/cm² above the band gap of 1.99 eV, of which a film 500 nm thick on a mirror, with no reflection at its front, absorbs 14.0. With only the radiative loss of a perfect absorber with that gap, a film's efficiency would be 21.8%. That is as uncertain as the absorption near the edge.", "The shift exceeds the gap that it corrects, so the strength of the absorption near the edge is uncertain. Where that absorption is strong, the index is uncertain too, even at long wavelengths. In a magnet one shift for all transitions is crude, and those within an ion's own shell, which colour many such crystals, are missing. With Pu, spin–orbit coupling could lower the edge by anything from almost nothing to about 1.2 eV, and no value from this spectrum is corrected for that. If p, d or f levels of Pu form a band edge, spin–orbit coupling mixes them, which can brighten a weak or forbidden transition, though not one that parity forbids. r²SCAN misplaces the f levels of Ce and Pu, so the transitions from or to them are unreliable.", "The remaining notes are on the crystal's structure and ground state.", "The ground state's moments on plutonium are the spins alone, without the orbital moments that spin–orbit coupling brings. The real moments on plutonium, and their order, may be quite different, or they may vanish.", "The magnetic order is undecided, since the lowest states are too close to rank with confidence.", "The magnetic order is in doubt, since the runs that ranked the orders may have filled the orbitals differently."]}, "run_times": {"this_property": ["HSE06 single point with band energies, 2 runs (8 atoms, 50 k-points, bands at 10 k-points, spin-polarised): 6.4 to 22 min each on 16 vCPUs (Intel Xeon).", "PBEsol+U single point, 2 runs (8 atoms, 18 k-points, spin-polarised): 12 to 87 s each on 4 vCPUs (Intel Xeon).", "PBEsol+U search for the lowest filling of the orbitals (8 atoms, 18 k-points, spin-polarised, light settings): 69 s on 4 vCPUs (Intel Xeon).", "r²SCAN single point with independent-particle optics, 2 runs (8 atoms, 224 k-points, spin-polarised): 2.3 min (1 k-point for the optics, 35 empty bands) and 3.1 min (58 empty bands, k·p interpolation between the k-points) on 16 vCPUs.", "Together these used 9.1 vCPU-hours."]}}